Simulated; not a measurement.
{"formula": "Au5InSb2", "space_group": "P2_1/m", "property": "relaxed structure and formation energy", "method": {"name": "r²SCAN", "program": "dft", "known_error": "On compounds other than oxides and halides in our tests, it missed measured formation enthalpies by 0.06 eV per atom and volumes by 1.6% on average. Its competing phases and elements may have used any of our builds. Put on one zero, their energies agreed within 0.13 meV per atom in nine of ten, but about one magnetic run in fifty ended in another state."}, "notes": ["A learned potential took the relaxation's first steps, and DFT finished it. No distortion of lower symmetry was looked for, except any that an order of spins or orbitals brings, so the crystal may be unstable against one.", "The values with spin–orbit coupling rest on a further run, with no atom moved. All the others leave it out.", "The hull is built from a list of measured and predicted phases of these elements, in the same method. Most of those were relaxed by a learned potential and then loosely by DFT, which in a few left the potential's cell as it was.", "In our tests the cohesive energies of 22 transition metals missed by 0.4 eV per atom on average, and a compound carries its elements' errors in proportion.", "The states at the Fermi level are averaged over about 0.1 eV.", "A label such as Au1 counts that element's sites, in the structure's order.", "The formation energy is relative to fcc Au, tetragonal In and rhombohedral Sb.", "Our list of phases has no other structure of this formula, so none was compared."], "structure": {"cell": {"a": 4.892, "b": 12.326, "c": 5.933, "beta": 98.09}, "sites": [["Au", "2e", 0.1402, 0.25, 0.4601], ["Au", "4f", 0.1887, 0.0353, 0.7189], ["Au", "4f", 0.3167, 0.64, 0.3735], ["In", "2e", 0.7383, 0.25, 0.0591], ["Sb", "4f", 0.3025, 0.073, 0.1926]], "relaxed_in": "r²SCAN", "before_relaxation": {"source": "a calculated one from the Alexandria database", "space_group": "P2_1/m", "cell": {"a": 4.948, "b": 12.55, "c": 5.914, "beta": 96.84}, "sites": [["Au", "2e", 0.1595, 0.25, 0.4635], ["Au", "4f", 0.1934, 0.0354, 0.7164], ["Au", "4f", 0.3101, 0.6406, 0.3791], ["In", "2e", 0.746, 0.25, 0.0663], ["Sb", "4f", 0.299, 0.0695, 0.1917]]}}, "values": {"formation_energy_eV_per_atom": 0.006, "energy_above_hull_meV_per_atom": 100, "cohesive_energy_eV_per_atom": 3.07, "band_gap_eV": 0.0, "states_at_fermi_level_per_eV_per_atom": 0.29, "unenhanced_sommerfeld_coefficient_mJ_per_K2_per_mol_of_atoms": 0.68, "density_g_per_cm3": 12.59, "volume_Å3_per_atom": 22.14, "magnetic_order": "none", "formation_energy_with_spin_orbit_eV_per_atom": 0.011, "band_gap_with_spin_orbit_eV": 0.0, "states_at_fermi_level_with_spin_orbit_per_eV_per_atom": 0.3, "dimensions_of_bonding": 3, "is_polar": false, "nearest_neighbours_Å": {"Au–Au": 2.71, "Au–Sb": 2.81, "Au–In": 2.87}, "neighbours": {"Au1": "1 In at 2.87 Å, 2 Sb at 2.87 Å and 6 Au (2 at 2.90, 2 at 3.02 and 2 at 3.05 Å)", "Au2": "5 Au at 2.77 to 3.10 Å and 4 Sb (3 at 2.81 to 2.86 and 1 at 3.28 Å)", "Au3": "6 Au at 2.71 to 3.10 Å, 2 Sb at 2.83 and 3.07 Å and 1 In at 2.88 Å", "In": "3 Au (1 at 2.87 and 2 at 2.88 Å) and 4 Sb (2 at 3.23 and 2 at 3.52 Å)", "Sb": "7 Au at 2.81 to 3.28 Å and 2 In at 3.23 and 3.52 Å"}, "shortest_distances_of_other_pairs_Å": {"Sb–Sb": 3.67}, "lowest_mixture_of_other_formulas": [{"formula": "Au2InSb", "space_group": "P-6m2", "share_of_atoms": 0.5, "formation_energy_eV_per_atom": -0.167, "structure_is_by_analogy": true}, {"formula": "Au", "share_of_atoms": 0.312}, {"formula": "AuSb2", "space_group": "Pa-3", "share_of_atoms": 0.188, "formation_energy_eV_per_atom": -0.059, "structure_is_from": "the Materials Project"}], "energy_above_that_mixture_meV_per_atom": 100}, "notes_on_the_results": {"notes": ["No lower state came from starting with parallel spins.", "Its electrons could fill whole bands, but these overlap the next by at least 1.81 eV."]}, "run_times": {"relaxation_and_ground_state": ["The learned potential PET-MAD, first guess at the structure, which DFT may not use (16 atoms): 12 s on 4 vCPUs (AMD EPYC).", "r²SCAN single point, 2 runs (16 atoms): 35 s (30 k-points, spin-polarised) and 40 s (96 k-points, light settings) on 4 vCPUs (Intel Xeon).", "r²SCAN single point, 3 runs (16 atoms): from 15 s (96 k-points, spin-polarised, light settings) to 38 s (252 k-points) on 16 vCPUs (Intel Xeon), summing to 69 s.", "r²SCAN relaxation, 2 runs (16 atoms): 37 s (112 k-points, 6 steps) and 75 s (252 k-points, 7 steps) on 16 vCPUs (Intel Xeon).", "r²SCAN single point with band energies (16 atoms, 120 k-points, bands at 205 k-points): 86 s on 16 vCPUs (Intel Xeon).", "r²SCAN single point with density of states (16 atoms, 56 k-points, 448-point k-mesh for the density of states): 27 s on 16 vCPUs (Intel Xeon).", "r²SCAN+SOC single point with density of states (16 atoms, 56 k-points, 448-point k-mesh for the density of states): 2.9 min on 16 vCPUs (Intel Xeon).", "Together these used 2.2 vCPU-hours."]}}